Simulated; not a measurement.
{"formula": "GeVMoO6", "space_group": "Pc", "property": "relaxed structure and formation energy", "method": {"name": "r²SCAN+U (U = 1 eV on V and 2.7 eV on Mo)", "program": "dft", "known_error": "On oxides and halides with a U in our tests, it missed measured formation enthalpies by 0.03 eV per atom and volumes by 1% on average. Its competing phases and elements may have used any of our builds. Put on one zero, their energies agreed within 0.13 meV per atom in nine of ten, but about one magnetic run in fifty ended in another state."}, "notes": ["A learned potential took the relaxation's first steps, and DFT finished it. No distortion of lower symmetry was looked for, except any that an order of spins or orbitals brings, so the crystal may be unstable against one.", "The hull is built from a list of measured and predicted phases of these elements, in the same method. Most of those were relaxed by a learned potential and then loosely by DFT, which in a few left the potential's cell as it was.", "The energies of the metals with a U, and of O₂, F₂ and Cl₂, each have a shift that is fitted to measured formation enthalpies.", "A label such as O1 counts that element's sites, in the structure's order.", "Our list of phases has no other structure of this formula, so none was compared.", "The gap in r²SCAN+U may be too narrow, but a U on Mo or W can also open a gap in a crystal that is really a metal.", "r²SCAN+U can choose the wrong magnetic order, or give one to a crystal that really has none.", "A U can give moments to a compound with one d electron that really has none, as it does the metal SrVO₃, and VO₂, whose ions really pair.", "With a U, an order of the d orbitals can distort a crystal far more than it really does."], "caution": "Some of these results are doubtful; see the notes after them.", "values": {"formation_energy_eV_per_atom": -2.131, "energy_above_hull_meV_per_atom": 16, "band_gap_eV": 0.82, "gap_is_direct": false, "least_direct_gap_eV": 1.07, "density_g_per_cm3": 5.69, "volume_Å3_per_atom": 10.23, "magnetic_order": "antiferromagnetic", "kind_of_order_is_decided_in_this_method": true, "net_moment_μB_per_formula_unit": 0.0, "dimensions_of_bonding": 3, "is_polar": true, "nearest_neighbours_Å": {"V–O": 1.84, "Ge–O": 1.87, "Mo–O": 1.99}, "neighbours": {"Ge": "6 O at 1.87 to 1.93 Å [GeO₆ octahedron, angles 79 to 100°]", "V": "6 O at 1.84 to 2.02 Å [VO₆ octahedron, angles 76 to 100°]", "Mo": "6 O at 1.99 to 2.08 Å [MoO₆ octahedron, angles 78 to 101°]", "O1, O2, O3, O4, O5 and O6": "1 V at 1.84 to 2.02 Å, 1 Ge at 1.87 to 1.93 Å and 1 Mo at 1.99 to 2.08 Å"}, "shortest_distances_of_other_pairs_Å": {"V–Mo": 2.98, "Ge–V": 3.0, "Ge–Mo": 3.02}, "lowest_mixture_of_other_formulas": [{"formula": "Ge2VO6", "space_group": "P4_2/mnm", "share_of_atoms": 0.5, "formation_energy_eV_per_atom": -2.104, "structure_is_from": "our own calculations"}, {"formula": "MoO2", "space_group": "P4_2/mnm", "share_of_atoms": 0.333, "formation_energy_eV_per_atom": -2.052, "structure_is_from": "the Materials Project"}, {"formula": "VO2", "space_group": "P2_1/c", "share_of_atoms": 0.167, "formation_energy_eV_per_atom": -2.465, "structure_is_from": "our own calculations"}], "energy_above_that_mixture_meV_per_atom": 16}, "structure": {"cell": {"a": 4.525, "b": 4.526, "c": 10.027, "beta": 116.26}, "sites": [["Ge", "2a", 0, 0.2483, 0], ["V", "2a", 0.3226, 0.2549, 0.3331], ["Mo", "2a", 0.6647, 0.2516, 0.6645], ["O", "2a", 0.0475, 0.4571, 0.843], ["O", "2a", 0.2899, 0.0378, 0.4919], ["O", "2a", 0.3537, 0.4352, 0.1621], ["O", "2a", 0.6463, 0.0575, 0.8391], ["O", "2a", 0.7045, 0.4502, 0.4959], ["O", "2a", 0.9787, 0.0583, 0.1631]], "relaxed_in": "r²SCAN+U (U = 1 eV on V and 2.7 eV on Mo)", "before_relaxation": {"source": "a calculated one from the Alexandria database", "space_group": "P4_2nm", "cell": {"a": 4.626, "c": 9.039}, "sites": [["Ge", "2a", 0, 0, 0], ["V", "2a", 0, 0, 0.3406], ["Mo", "2a", 0, 0, 0.6653], ["O", "4c", 0.1886, 0.1886, 0.1631], ["O", "4c", 0.197, 0.197, 0.8418], ["O", "4c", 0.2074, 0.2074, 0.4901]]}}, "notes_on_the_results": {"notes": ["The crystal's relaxation began in space group P4_2nm with 18 atoms in the primitive cell, and didn't keep that symmetry.", "Through its 6 O, Ge shares edges with 1 V and 1 Mo, and corners with 4 V and 4 Mo. Through its 6 O, V shares edges with 1 Ge and 1 Mo, and corners with 4 Ge and 4 Mo. Through its 6 O, Mo shares edges with 1 Ge and 1 V, and corners with 4 Ge and 4 V.", "The formation energy is relative to diamond Ge, V's fitted energy, Mo's fitted energy and O₂'s fitted energy.", "Occupations of the d shells' natural orbitals, out of 1 for each spin, with U = 2.7 eV on Mo and 1 eV on V: V, majority 0.97, 0.34, 0.32, 0.28, 0.24 and minority 0.29, 0.28, 0.16, 0.15, 0.08; Mo, majority 0.97, 0.92, 0.38, 0.34, 0.29 and minority 0.34, 0.32, 0.21, 0.16, 0.12.", "The electrons with a U may settle in several states, and this is the lowest that a search found in this cell. The orbitals with a U have less symmetry than the starting structure, and the atoms were free to follow.", "The band gap is indirect, from the zone-boundary point k = (0, 0, 0.5) to the zone-boundary point k = (0, 0.5, 0.5). The least direct gap lies at the zone-boundary point k = (0.5, 0.5, 0). Here k is in the reciprocal axes of the conventional cell."]}, "run_times": {"relaxation_and_ground_state": ["The learned potential PET-OMat, first guess at the structure, which DFT may not use (18 atoms): 10 s on 4 vCPUs (AMD EPYC).", "r²SCAN+U single point, 9 runs (18 atoms): from 17 s (100 k-points, light settings) to 57 s (75 k-points, spin-polarised) on 4 vCPUs, summing to 4.5 min.", "r²SCAN+U single point, 22 runs (spin-polarised): from 12 s (18 atoms, 100 k-points, light settings) to 24 s (36 atoms, 64 k-points, light settings) on 16 vCPUs (AMD EPYC), summing to 6.9 min.", "r²SCAN+U search for the lowest filling of the orbitals, 3 runs (18 atoms, spin-polarised, light settings): from 26 s (18 k-points) to 7.1 min (16 k-points) on 4 vCPUs, summing to 12 min.", "r²SCAN+U relaxation, 10 runs (spin-polarised): from 28 s (18 atoms, 196 k-points, 2 steps) to 88 s (36 atoms, 75 k-points, 9 steps) on 16 vCPUs (AMD EPYC), summing to 8.4 min.", "r²SCAN+U single point with band energies, 2 runs (18 atoms, 192 k-points, spin-polarised): 42 s (bands at 82 k-points) and 1.8 min (bands at 324 k-points) on 16 vCPUs (AMD EPYC).", "Together these used 5.8 vCPU-hours."]}}